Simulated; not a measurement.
{"material": "Cu(001) on Si-ended V₃Si(111) (A15 structure)", "family": "metal films on silicides and a germanide", "design": {"metal": "Cu(001)", "substrate": "V3Si(111):Si"}, "interface": "Cu(001) on Si-ended V₃Si(111) (A15 structure)", "metal_structure": "fcc", "model": "A clean film on a clean face, at 0 K. It is strained to a common cell with at least six of its atoms to a layer, and never to a smaller one or a multiple of that, even where the two lattices match, so it usually meets the face at many different sites. The work of adhesion is the work to part them, or twice the metal's surface energy if that is less. The contact angle follows from it by the Young–Dupré equation.", "method": "r²SCAN+rVV10 with PAW at 450 eV, in the DFT code. The learned potential PET-MAD searched for the face's reconstruction and the film's placing, and DFT relaxed the lowest that it found, with the ceramic's lower half held and the film's outer layers rigid. There is no dipole correction. Each material's crystal and surface energy, and an insulator's band edges, were calculated once beforehand, and aren't among this design's timed runs.", "check_against_measurements": {"summary": "No measurement of wetting was found for these crystals, so the values are unchecked. On insulating oxides and halides, the same method's changes were 0.73 J/m² off, against 0.84 for predicting none.", "properties": {}}, "warnings": ["This face's ending names its highest atoms, or an ionic crystal's highest cation, which needn't make up its whole outer plane.", "To fit the cell, the film is strained by over 7% in one direction, far more than a thick film would hold. The work to part is that strained film's, while the metal's surface energy, which sets the contact angle and caps the work of adhesion, is the unstrained one."], "caution": "Some of these results are doubtful; see the notes after them.", "work_of_adhesion_J_per_m2": 3.32, "work_to_part_J_per_m2": 3.32, "work_to_part_before_sides_relax_J_per_m2": 4.36, "work_to_part_by_PET_MAD_J_per_m2": 2.82, "given_back_as_sides_relax_J_per_m2": {"film": 0.93, "ceramic": 0.11}, "contact_angle_degrees": 50, "metal_surface_energy_J_per_m2": 2.02, "ceramic_surface_energy_mean_of_both_faces_J_per_m2": 2.97, "first_layer_above_highest_ceramic_atom_angstrom": 1.21, "first_layer_to_nearest_ceramic_atom": {"Cu–V": {"least_angstrom": 2.36, "mean_angstrom": 2.62, "film_atoms": 12, "film_atoms_near_the_least": 11, "near_means_within_angstrom": 0.35}, "Cu–Si": {"least_angstrom": 2.16, "mean_angstrom": 2.72, "film_atoms": 12, "film_atoms_near_the_least": 5, "near_means_within_angstrom": 0.35}}, "in_the_top_angstrom_of_a_cell_of_the_bare_face": "1 Si and 3 V", "area_angstrom2": 75.5, "film_principal_strains": [0.0705, -0.073], "angle_as_laid_between_film_shortest_in_plane_bond_and_face_shortest_repeat_degrees": 10.9, "k_mesh": [4, 2, 1], "crystals": ["V₃Si is indexed in Pm-3n, with a = 4.668 Å, as DFT relaxed it. It started from the Crystallography Open Database's entry 2300555, which PET-MAD relaxed first."], "structure_relaxed_by_PET_MAD": {"cell_angstrom": [[6.602, 0.0, 0.0], [0.0, 11.435, 0.0], [0.0, 0.0, 27.85]], "elements": ["V", "V", "V", "V", "V", "V", "Si", "Si", "V", "V", "V", "V", "V", "V", "Si", "Si", "V", "V", "V", "V", "V", "V", "Si", "Si", "V", "V", "V", "V", "V", "V", "Si", "Si", "V", "V", "V", "V", "V", "V", "Si", "Si", "V", "V", "V", "V", "V", "V", "Si", "Si", "V", "V", "V", "V", "V", "V", "Si", "Si", "V", "V", "V", "V", "V", "V", "Si", "Si", "Cu", "Cu", "Cu", "Cu", "Cu", "Cu", "Cu", "Cu", "Cu", "Cu", "Cu", "Cu", "Cu", "Cu", "Cu", "Cu", "Cu", "Cu", "Cu", "Cu", "Cu", "Cu", "Cu", "Cu", "Cu", "Cu", "Cu", "Cu", "Cu", "Cu", "Cu", "Cu", "Cu", "Cu", "Cu", "Cu", "Cu", "Cu", "Cu", "Cu", "Cu", "Cu", "Cu", "Cu", "Cu", "Cu", "Cu", "Cu"], "positions_angstrom": [[3.887, 3.292, 5.5], [0.586, 9.01, 5.5], [1.809, 1.722, 5.5], [5.11, 7.439, 5.5], [4.211, 0.709, 5.5], [0.91, 6.427, 5.5], [0.001, 0.001, 6.13], [3.302, 5.719, 6.13], [5.67, 2.421, 6.718], [2.369, 8.139, 6.718], [1.672, 3.701, 6.717], [4.972, 9.419, 6.717], [5.864, 5.315, 6.718], [2.562, 11.033, 6.718], [3.301, 1.906, 7.518], [0.0, 7.624, 7.518], [0.837, 1.464, 8.037], [4.138, 7.182, 8.037], [4.917, 11.428, 8.036], [1.616, 5.711, 8.036], [4.15, 4.262, 8.037], [0.849, 9.98, 8.037], [0.0, 3.812, 8.747], [3.301, 9.53, 8.747], [2.456, 0.447, 9.412], [5.757, 6.164, 9.412], [4.987, 1.904, 9.413], [1.686, 7.621, 9.413], [2.46, 3.367, 9.413], [5.761, 9.084, 9.413], [0.0, 0.0, 10.086], [3.301, 5.718, 10.086], [0.834, 5.231, 10.76], [4.127, 10.988, 10.744], [4.951, 3.81, 10.768], [1.635, 9.533, 10.738], [0.838, 2.385, 10.767], [4.131, 8.088, 10.735], [3.303, 1.918, 11.46], [6.602, 7.61, 11.426], [2.492, 4.27, 12.141], [5.768, 9.993, 12.097], [1.67, 0.03, 12.112], [4.968, 5.7, 12.122], [5.766, 1.46, 12.118], [2.471, 7.145, 12.11], [0.019, 3.81, 12.796], [3.294, 9.55, 12.72], [4.196, 3.325, 13.541], [0.877, 9.067, 13.4], [1.663, 1.981, 13.544], [4.896, 7.667, 13.415], [4.083, 0.447, 13.48], [0.821, 6.119, 13.443], [6.619, 11.45, 14.04], [3.315, 5.688, 14.13], [5.93, 2.43, 14.797], [2.544, 8.036, 14.622], [1.6, 3.922, 14.864], [4.89, 9.598, 14.702], [5.737, 5.185, 14.811], [2.416, 10.883, 14.744], [3.312, 1.895, 15.446], [6.6, 7.62, 15.146], [4.377, 7.092, 16.196], [8.223, 6.063, 16.362], [6.626, 7.805, 17.313], [4.853, 9.581, 17.154], [9.154, 8.847, 16.852], [7.114, 9.975, 16.101], [5.302, 11.695, 15.996], [4.92, 13.72, 17.148], [9.743, 11.481, 17.056], [7.714, 12.922, 16.392], [6.597, 4.02, 16.888], [10.407, 4.359, 16.348], [4.846, 4.07, 18.743], [8.419, 4.09, 18.509], [6.599, 5.833, 18.678], [4.798, 7.797, 18.788], [9.932, 5.946, 18.379], [8.36, 7.741, 18.831], [6.648, 9.707, 18.767], [5.076, 11.688, 18.648], [9.824, 9.854, 18.89], [8.041, 11.658, 18.677], [6.706, 13.689, 18.718], [9.741, 13.472, 18.707], [4.925, 5.94, 20.57], [8.226, 5.94, 20.57], [6.576, 7.846, 20.57], [4.925, 9.752, 20.57], [9.877, 7.846, 20.57], [8.226, 9.752, 20.57], [6.576, 11.658, 20.57], [4.925, 13.564, 20.57], [9.877, 11.658, 20.57], [8.226, 13.564, 20.57], [6.576, 4.035, 20.57], [9.877, 4.035, 20.57], [4.925, 4.035, 22.35], [8.226, 4.035, 22.35], [6.576, 5.94, 22.35], [4.925, 7.846, 22.35], [9.877, 5.94, 22.35], [8.226, 7.846, 22.35], [6.576, 9.752, 22.35], [4.925, 11.658, 22.35], [9.877, 9.752, 22.35], [8.226, 11.658, 22.35], [6.576, 13.564, 22.35], [9.877, 13.564, 22.35]]}, "structure_relaxed_by_DFT": {"cell_angstrom": [[6.602, 0.0, 0.0], [0.0, 11.435, 0.0], [0.0, 0.0, 27.85]], "elements": ["V", "V", "V", "V", "V", "V", "Si", "Si", "V", "V", "V", "V", "V", "V", "Si", "Si", "V", "V", "V", "V", "V", "V", "Si", "Si", "V", "V", "V", "V", "V", "V", "Si", "Si", "V", "V", "V", "V", "V", "V", "Si", "Si", "V", "V", "V", "V", "V", "V", "Si", "Si", "V", "V", "V", "V", "V", "V", "Si", "Si", "V", "V", "V", "V", "V", "V", "Si", "Si", "Cu", "Cu", "Cu", "Cu", "Cu", "Cu", "Cu", "Cu", "Cu", "Cu", "Cu", "Cu", "Cu", "Cu", "Cu", "Cu", "Cu", "Cu", "Cu", "Cu", "Cu", "Cu", "Cu", "Cu", "Cu", "Cu", "Cu", "Cu", "Cu", "Cu", "Cu", "Cu", "Cu", "Cu", "Cu", "Cu", "Cu", "Cu", "Cu", "Cu", "Cu", "Cu", "Cu", "Cu", "Cu", "Cu", "Cu", "Cu"], "positions_angstrom": [[3.887, 3.292, 5.5], [0.586, 9.01, 5.5], [1.809, 1.722, 5.5], [5.11, 7.439, 5.5], [4.211, 0.709, 5.5], [0.91, 6.427, 5.5], [0.001, 0.001, 6.13], [3.302, 5.719, 6.13], [5.67, 2.421, 6.718], [2.369, 8.139, 6.718], [1.672, 3.701, 6.717], [4.972, 9.419, 6.717], [5.864, 5.315, 6.718], [2.562, 11.033, 6.718], [3.301, 1.906, 7.518], [0.0, 7.624, 7.518], [0.837, 1.464, 8.037], [4.138, 7.182, 8.037], [4.917, 11.428, 8.036], [1.616, 5.711, 8.036], [4.15, 4.262, 8.037], [0.849, 9.98, 8.037], [0.0, 3.812, 8.747], [3.301, 9.53, 8.747], [2.456, 0.447, 9.412], [5.757, 6.164, 9.412], [4.987, 1.904, 9.413], [1.686, 7.621, 9.413], [2.46, 3.367, 9.413], [5.761, 9.084, 9.413], [0.0, 0.0, 10.086], [3.301, 5.718, 10.086], [0.848, 5.253, 10.758], [4.146, 11.004, 10.75], [4.921, 3.822, 10.765], [1.606, 9.538, 10.739], [0.844, 2.356, 10.769], [4.137, 8.063, 10.739], [3.305, 1.914, 11.437], [6.598, 7.61, 11.408], [2.472, 4.254, 12.124], [5.754, 9.985, 12.087], [1.681, 0.022, 12.096], [4.972, 5.699, 12.115], [5.765, 1.465, 12.113], [2.461, 7.158, 12.091], [0.012, 3.81, 12.741], [3.288, 9.546, 12.671], [4.186, 3.358, 13.524], [0.872, 9.083, 13.383], [1.631, 1.97, 13.519], [4.87, 7.643, 13.405], [4.105, 0.437, 13.474], [0.826, 6.111, 13.436], [6.628, 11.44, 14.014], [3.3, 5.69, 14.084], [5.921, 2.442, 14.75], [2.524, 8.048, 14.6], [1.587, 3.912, 14.824], [4.852, 9.594, 14.667], [5.745, 5.181, 14.79], [2.448, 10.855, 14.717], [3.302, 1.908, 15.405], [6.584, 7.616, 15.117], [4.362, 7.089, 16.197], [8.216, 6.062, 16.335], [6.622, 7.811, 17.266], [4.852, 9.591, 17.114], [9.166, 8.893, 16.806], [7.111, 9.927, 16.059], [5.365, 11.695, 16.002], [4.905, 13.719, 17.082], [9.77, 11.51, 16.996], [7.716, 12.911, 16.331], [6.59, 4.003, 16.854], [10.376, 4.351, 16.297], [4.844, 4.057, 18.665], [8.379, 4.112, 18.47], [6.566, 5.839, 18.592], [4.78, 7.789, 18.705], [9.941, 5.924, 18.292], [8.374, 7.728, 18.735], [6.658, 9.721, 18.685], [5.054, 11.691, 18.601], [9.823, 9.862, 18.82], [8.056, 11.656, 18.593], [6.698, 13.662, 18.632], [9.723, 13.509, 18.618], [4.922, 5.941, 20.47], [8.223, 5.941, 20.47], [6.572, 7.847, 20.47], [4.922, 9.753, 20.47], [9.873, 7.847, 20.47], [8.223, 9.753, 20.47], [6.572, 11.658, 20.47], [4.922, 13.564, 20.47], [9.873, 11.658, 20.47], [8.223, 13.564, 20.47], [6.572, 4.035, 20.47], [9.873, 4.035, 20.47], [4.922, 4.035, 22.251], [8.223, 4.035, 22.251], [6.572, 5.941, 22.251], [4.922, 7.847, 22.251], [9.873, 5.941, 22.251], [8.223, 7.847, 22.251], [6.572, 9.753, 22.251], [4.922, 11.658, 22.251], [9.873, 9.753, 22.251], [8.223, 11.658, 22.251], [6.572, 13.564, 22.251], [9.873, 13.564, 22.251]]}, "notes_on_the_results": {"warnings": ["The first layer's atoms have moved sideways against one another by 0.7 Å in rms, so that layer has turned or rearranged under the rest of the film, and the results are for that structure. In PET-MAD this placing takes 2.82 J/m² to part, against a median of 2.81 for all 16."]}, "run_times": ["search of a film's placings with PET-MAD (112 atoms): 135 s on 16 vCPUs (AMD EPYC).", "r²SCAN+rVV10 relaxation of a slab, 6 runs (48 to 112 atoms): 39 to 894 s each on 16 vCPUs (AMD EPYC, Intel Xeon)."]}